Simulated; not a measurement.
{"formula": "PdN2F2", "space_group": "C2/m", "property": "large polarons", "method": {"name": "r²SCAN+rVV10, by Fröhlich's model and Feynman's solution of it, from the band masses, the Born charges and the vibrations at Γ, with the response to a field in r²SCAN", "program": "dft", "known_error": "In our tests on six simple semiconductors and halides, the electrons' coupling lay within 20% of the value that follows from measurements in five (listed by Devreese, arXiv:cond-mat/0004497) and was half of it in CuCl (whose measured phonon we took from memory), and holes, edges of d or f bands and compounds of Pb, Bi or Po weren't tested."}, "notes": ["Masses are in electron masses, at the polar phonons' energy from each band edge, and α is the Fröhlich coupling. The model leaves out short-range forces, which can trap a carrier whatever its α.", "Here k is in the reciprocal vectors of the cell that is given."], "caution": "Some of these results are doubtful; see the notes after them.", "values": {"electron_frohlich_coupling": 3.04, "electron_polaron_binding_meV": null, "electron_polaron_mass_m_e": null, "hole_frohlich_coupling": 2.1, "hole_polaron_binding_meV": 120, "hole_polaron_mass_m_e": 6.0, "mean_longitudinal_polar_phonon_meV": 56}, "structure": {"cell": {"a": 7.468, "b": 3.037, "c": 6.966, "beta": 90.06}, "sites": [["Pd", "2a", 0, 0, 0], ["N", "4i", 0.0574, 0, 0.4513], ["F", "4i", 0.3711, 0, 0.1271]], "relaxed_in": "r²SCAN+rVV10", "starting_structure": "a calculated one from the Alexandria database"}, "ground_state": {"method": "r²SCAN+rVV10", "program": "dft", "energy_above_hull_meV_per_atom": 128, "magnetic_order": "none"}, "notes_on_the_results": {"notes": ["ε∞ is 2.66 and ε₀ is 3.31, and 1/ε∞ − 1/ε₀, as a mean over directions, is 0.0672. The longitudinal polar modes that screen most lie between 29 and 67 meV.", "Electrons, at a point near k = (1, 0.37, −0.5): the conductivity mass is 12, and α uses ⟨√m⟩² = 10. Summed over the polar modes, α is 3.04, and with a mean phonon of 54 meV the length √(ħ/2mω) is 2.7 Å. The polaron is bound by 170 meV, and its mass is 34. With the band's anisotropy, the coupling adds to the polaron's mass, to first order, as α = 4.76 would in a round band. By direction and band, the masses run from about 3.5 to 140 or more, so one mass stands for them only roughly. The polaron's binding and mass count as no value, and α is rough, since the length is too short for a model that treats the crystal as a continuum. Many carriers would lie further from the edge than the band was followed, so the conductivity mass and the polaron's mass are rough.", "Holes, at the zone-boundary point k = (0, 0, 0.5): the conductivity mass is 3.5, and α uses ⟨√m⟩² = 4.1. Summed over the polar modes, α is 2.10, and with a mean phonon of 56 meV the length √(ħ/2mω) is 4.1 Å. The polaron is bound by 120 meV, and its mass is 6.0. With the band's anisotropy, the coupling adds to the polaron's mass, to first order, as α = 2.69 would in a round band. By direction and band, the masses run from about 1.7 to 38 or more, so one mass stands for them only roughly. So heavy a carrier, with so short a length, may really be a small polaron, which this model doesn't describe. Many carriers would lie further from the edge than the band was followed, so the conductivity mass and the polaron's mass are rough.", "Each band within 0.12 eV of an edge is calculated out to 0.4 Å⁻¹ from it, and interpolated smoothly between the calculated directions. The conductivity mass is from the carriers' mean squared speed in those bands, by Boltzmann's weights. Their kT is set to two fifths of the phonons' energy, so that a parabolic band's current would be carried at that energy.", "For the coupling and the range of masses, a band is taken as a parabola in each direction, which understates α and the polaron's mass where it flattens further out. Where it doesn't reach the phonons' energy, the parabola is fitted where it comes nearest to that, and is rough. In the coupling, a split-off band counts by its Boltzmann factor at 300 K, or is left out if it's over 0.04 eV away and flat in some direction. A polaron's mass is the conductivity mass times the factor that Feynman's whole solution gives for the ellipsoid that best fits its band.", "With so narrow a calculated gap, ε∞ and a light band's mass can be far off, and the polarons' values with them.", "The remaining notes are on the crystal's structure and ground state.", "The crystal's relaxation began in space group P-1 with 5 atoms in the primitive cell, and ended within 0.03 Å of the higher symmetry of space group C2/m.", "In our tests on compounds of Rh, Ir, Pd, Pt or Au with oxygen or a halogen, so narrow a gap in r²SCAN+rVV10 was typically 45 to 65% narrower than HSE06's, which may itself be too wide."]}, "run_times": {"this_property": ["r²SCAN+rVV10 finite-difference Γ-point phonons with their ground state (5 atoms, 320 k-points): 2.9 min on 16 vCPUs (Intel Xeon).", "r²SCAN DFPT permittivity and Born charges with their ground state (5 atoms, 320 k-points, 640-point k-mesh for the field's response in a reduced basis, 1,120-point k-mesh for the sum of the electric susceptibility): 63 s on 16 vCPUs (Intel Xeon).", "r²SCAN+rVV10 single point with band energies (5 atoms, 140 k-points, bands at 393 k-points): 5 s on 16 vCPUs (Intel Xeon).", "r²SCAN+rVV10 single point with band energies, 4 runs (5 atoms, 140 k-points): from 6 s (bands at 15 k-points) to 10 s (bands at 189 k-points) on 4 vCPUs (Intel Xeon), summing to 30 s.", "Together these used 67 vCPU-minutes."]}}